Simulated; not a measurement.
{"formula": "NbSn", "space_group": "Cmcm", "property": "orbital make-up of the electronic states", "method": {"name": "r²SCAN, with Löwdin's projections of the states", "program": "our DFT code", "known_error": "In our tests on 61 crystals, our DFT code and VASP agreed within 0.05 eV on a centre and 1 point on a share nine times in ten, but another choice of orbitals often changes a share by 10 to 60% of itself, and typically moves a centre by 0.1 eV, or by 0.3 for an early metal's d and 0.7 for a metal's p."}, "notes": ["Our DFT code projects the states on free atoms' orbitals, made orthogonal by Löwdin's method, and our own script averages over energy, so counts and shares are approximate.", "A shell's centre is the mean energy of the middle 80% of its filled states, over all its element's atoms, and its marks are the means around their 10% and 90% points. Its count includes its share of the bonds, so a formally empty shell has one too.", "Energies are from the Fermi level, and states are counted down to −17 eV. A shell may have gaps between its marks, so its centre is a mean and needn't be a level. Weight in a distant band can pull a mark far out, and the centre too.", "Densities of states are of both spins, and are converged to about 5%, except beside narrow peaks and in dips. Those at the Fermi level are averaged over about 0.1 eV, so beside a steep edge they take in its tail.", "The rest of the states lies in shells that aren't named, such as most elements' outer s, or in no orbital, as between the atoms. Most metals' empty p shells aren't projected on, so their neighbours' counts and shares take in part of that weight.", "These states are calculated without spin–orbit coupling, which would split Sn 5p."], "caution": "The crystal's structure or ground state is in some doubt; see the notes after the results.", "values": {"filled_shells": {"Nb 4d": {"electrons_per_atom": 4.4, "centre_eV": -1.71, "lower_mark_eV": -4.9, "upper_mark_eV": -0.4}, "Sn 5s": {"electrons_per_atom": 1.3, "centre_eV": -7.43, "lower_mark_eV": -9.6, "upper_mark_eV": -3.2}, "Sn 5p": {"electrons_per_atom": 2.6, "centre_eV": -2.76, "lower_mark_eV": -6.4, "upper_mark_eV": -0.8}}, "states_at_the_fermi_level_per_eV_per_atom": 0.47, "mean_states_per_eV_per_atom_in_ranges_from_the_fermi_level": {"−1.5 to 0 eV": 1.03, "−0.3 to 0 eV": 0.53, "0 to 0.3 eV": 0.47, "0 to 1.5 eV": 0.45}, "shares_at_the_fermi_level_percent": {"Nb 4d": 78, "Sn 5p": 18, "Sn 5s": 2, "the rest": 3}, "states_at_the_fermi_level_per_eV_per_atom_of_its_element": {"Nb 4d": 0.74, "Sn 5s": 0.017, "Sn 5p": 0.17}}, "structure": {"cell": {"a": 3.635, "b": 10.208, "c": 13.321}, "sites": [["Nb", "4c", 0, 0.0847, 0.25], ["Nb", "8f", 0, 0.4356, 0.1167], ["Sn", "4c", 0, 0.8001, 0.25], ["Sn", "8f", 0, 0.1447, 0.0437]], "relaxed_in": "r²SCAN", "starting_structure": "a calculated one from the Alexandria database"}, "ground_state": {"method": "r²SCAN", "program": "our DFT code", "energy_above_hull_meV_per_atom": 70, "magnetic_order": "none"}, "notes_on_the_results": {"notes": ["Within 1.5 eV of the Fermi level the density of states, per eV and atom and averaged over about 0.1 eV, is highest (1.49) at −1.30 eV. It stays above half of that from −2.18 to −0.43 eV, which reaches beyond those 1.5 eV. Within 1.5 eV of the Fermi level it is lowest (0.32) at +0.40 eV.", "The remaining notes are on the crystal's structure and ground state.", "Another structure of this formula, one from Alexandria in space group P2_13, lies 13 meV per atom below the crystal."]}, "run_times": {"this_property": ["Our DFT code, r²SCAN single point with density of states (12 atoms, 300 k-points, 1,805-point k-mesh for the density of states): 66 s on 16 vCPUs (Intel Xeon)."]}}